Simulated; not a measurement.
{"formula": "Cm2AuP2O", "space_group": "C2/m", "property": "band gap", "method": {"name": "HSE06, without phonons or spin–orbit coupling", "program": "dft", "known_error": "We have no test on such magnets, and in our tests on four magnetic dioxides of actinides HSE06 missed the measured gap by 0.3 eV on average."}, "notes": ["Whether the gap is direct is judged in the zone of the magnetic cell, which is twice as large as the crystal's primitive cell and folds its bands.", "HSE06 with spin–orbit coupling isn't set up here for magnets.", "Spin–orbit coupling, which is left out, may change this gap.", "The remaining notes are on the crystal's structure and ground state.", "Nearly all the compounds of Cm from which the hull is built are copies of like elements' compounds, so a missing competing phase is likelier than usual.", "r²SCAN can choose the wrong magnetic order in a metal."], "caution": "The crystal's structure or ground state is in some doubt; see the notes after the results.", "values": {"band_gap_eV": 0.08, "gap_type": "indirect", "least_direct_gap_eV": 0.18, "band_gap_with_spin_orbit_eV": null}, "structure": {"cell": {"a": 15.045, "b": 4.185, "c": 9.783, "beta": 130.38}, "sites": [["Cm", "4i", 0.1312, 0, 0.4501], ["Cm", "4i", 0.1763, 0, 0.12], ["Au", "4i", 0.4152, 0, 0.2028], ["P", "4i", 0.1486, 0, 0.7648], ["P", "4i", 0.4478, 0, 0.853], ["O", "4i", 0.2788, 0, 0.4277]], "relaxed_in": "r²SCAN", "starting_structure": "a guess, made by putting other elements into another crystal's structure, with its cell estimated from like compounds, by learned potentials and a fit to DFT's volumes"}, "ground_state": {"method": "r²SCAN", "program": "dft", "energy_above_hull_meV_per_atom": 6, "band_gap_eV": 0.0, "band_gap_with_spin_orbit_eV": 0.0, "magnetic_order": "antiferromagnetic", "kind_of_order_is_decided_in_this_method": false}, "notes_on_the_results": {"notes": ["The remaining notes are on the crystal's structure and ground state.", "The magnetic order is undecided, since the lowest states are too close to rank with confidence.", "The ground state's bands, in r²SCAN, touch or overlap only slightly, and that functional can close a real gap."]}, "run_times": {"this_property": ["HSE06 single point with band energies, 6 runs (24 atoms, 40 k-points, spin-polarised): from 12 min to 19 min (both of those: bands at 4 k-points) on 32 vCPUs (Intel Xeon), summing to 95 min.", "PBEsol+U single point, 2 runs (24 atoms, 12 k-points, spin-polarised): 40 s to 2.0 min each on 4 vCPUs (Intel Xeon).", "PBEsol+U search for the lowest filling of the orbitals (24 atoms, 12 k-points, spin-polarised, light settings): 1.9 min on 4 vCPUs (Intel Xeon).", "Together these used 51 vCPU-hours."]}}